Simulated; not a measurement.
{"formula": "YMgIn", "space_group": "P-62m", "property": "surface energy and work function", "of": {"face": "(1 0 -1 0)", "terminations": ["Mg, with In at 0.60 Å beneath it as cut", "YMgIn, with Mg at 1.57 Å beneath it as cut"]}, "method": {"name": "r²SCAN on a slab", "program": "dft", "known_error": "In our r²SCAN tests, work functions were 0.2 eV too low on average and up to 0.7 (37 faces of 16 crystals), and five elements' mean surface energies within 21% of measurement; compounds' are untested."}, "notes": ["The surface stress is rough: in our test on one face of a metal, it went from 0.8 to 1.9 N/m with the mesh and the thickness.", "The cut breaks 11.4 Y–Mg (3.67 Å), 8.5 Mg–In (2.92 to 2.96 Å), 8.5 Y–In (3.23 to 3.27 Å), 5.7 Mg–Mg (3.14 Å) and 5.7 Y–Y (3.86 Å) bonds per nm², for the two new faces together.", "The slab's two sides differ, so its energy and stress are their means, and any pair of numbers is in the order of the terminations.", "The slab is bare and stoichiometric. A learned potential (PET-OMat) chose its cut and starting positions, from which r²SCAN relaxed it, with its middle held. A reconstruction may have been missed, and no other thickness was tried."], "values": {"mean_surface_energy_J_per_m2": 1.24, "work_function_eV": [3.95, 3.59], "mean_tensile_surface_stress_averaged_over_directions_N_per_m": 0.6, "outer_atoms_move_out_from_slab_middle_A": [{"Mg": 0.0}, {"Y": -0.18, "Mg": -0.12, "In": 0.08}]}, "structure": {"cell": {"a": 7.523, "c": 4.666}, "sites": [["Y", "3f", 0.4341, 0, 0], ["Mg", "3g", 0.7587, 0, 0.5], ["In", "1a", 0, 0, 0], ["In", "2d", "1/3", "2/3", 0.5]], "relaxed_in": "r²SCAN", "starting_structure": "a calculated one from the Materials Project", "slab": {"atoms": 18, "thickness_A": 13.0, "surface_cell": {"a": 4.67, "b": 7.52, "gamma": 90.0}}}, "ground_state": {"method": "r²SCAN", "program": "dft", "energy_above_hull_meV_per_atom": 0, "magnetic_order": "none"}, "notes_on_the_results": {"notes": ["Another cut of this face gives 1.2 J/m², as the mean of its two sides."]}, "run_times": {"this_property": ["The learned potential PET-OMat, first guess at the structure, which DFT may not use (9 atoms): 10 s on 4 vCPUs (AMD EPYC).", "The learned potential PET-OMat, screening and relaxations of candidate slabs, 3 runs (at most 112 atoms): from 28 s (1 face) to 2.5 min (11 faces) on 16 vCPUs (AMD EPYC), summing to 3.9 min.", "r²SCAN relaxation in a fixed cell, 4 runs (cell with vacuum): from 33 s (18 atoms, 40 k-points, 5 steps) to 65 s (36 atoms, 25 k-points, 4 steps) on 16 vCPUs (AMD EPYC), summing to 3.0 min.", "r²SCAN single point, 4 runs (cell with vacuum): from 27 s (27 atoms, 64 k-points) to 65 s (36 atoms, 49 k-points) on 16 vCPUs (AMD EPYC), summing to 2.7 min.", "r²SCAN single point, 3 runs (9 atoms): from 32 s (896 k-points) to 1.8 min (1,127 k-points) on 4 vCPUs (AMD EPYC), summing to 4.0 min.", "Together these used 2.8 vCPU-hours.", "These runs were for 4 cuts of its faces together."]}}